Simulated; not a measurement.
{"formula": "MgFeAs", "space_group": "P4/nmm", "property": "relaxed structure and formation energy", "method": {"name": "r²SCAN", "program": "dft", "known_error": "On magnetic metals in our tests, it missed measured formation enthalpies by 0.08 eV per atom and volumes by 2% on average. Its competing phases and elements may have used any of our builds. Put on one zero, their energies agreed within 0.13 meV per atom in nine of ten, but about one magnetic run in fifty ended in another state."}, "notes": ["A learned potential took the relaxation's first steps, and DFT finished it. No distortion of lower symmetry was looked for, except any that an order of spins or orbitals brings, so the crystal may be unstable against one.", "The hull is built from a list of measured and predicted phases of these elements, in the same method. Most of those were relaxed by a learned potential and then loosely by DFT, which in a few left the potential's cell as it was.", "In our tests the cohesive energies of 22 transition metals missed by 0.4 eV per atom on average, and a compound carries its elements' errors in proportion.", "Our list of phases has no other structure of this formula, so none was compared.", "r²SCAN puts the magnetic metals Cr, Fe and Co too low in energy beside many of their compounds, so one that has been made can seem unstable, most of all where that element is among its competing phases. In our tests, the formation energies of CoSb, Co₂P, Zr₂Co, HfCo₂, FeGe, FeSi and Cr₃Si lay about 0.1 to 0.2 eV per atom above measured ones, but those of Pt's alloys with Cr or Fe (CrPt₃, FePt, FePt₃ and Fe₃Pt) lay about as far below.", "In square sheets of Fe in tetrahedra, r²SCAN gives moments that are too large, and often a gap. Real crystals with such sheets are mostly metals, with smaller moments or, as in FeSe and LiFeAs, no magnetic order.", "r²SCAN can give a metal moments that are too large, or that the real one lacks, and can choose the wrong order."], "caution": "Some of these results are doubtful; see the notes after them.", "values": {"formation_energy_eV_per_atom": -0.415, "energy_above_hull_meV_per_atom": 54, "cohesive_energy_eV_per_atom": 3.5, "band_gap_eV": 0.0, "states_at_fermi_level_per_eV_per_atom": 0.03, "unenhanced_sommerfeld_coefficient_mJ_per_K2_per_mol_of_atoms": 0.08, "density_g_per_cm3": 5.3, "volume_Å3_per_atom": 16.19, "magnetic_order": "antiferromagnetic", "kind_of_order_is_decided_in_this_method": true, "net_moment_μB_per_formula_unit": 0.0, "dimensions_of_bonding": 3, "is_polar": false, "nearest_neighbours_Å": {"Fe–As": 2.56, "Mg–As": 2.7}, "neighbours": {"Mg": "5 As (1 at 2.70 and 4 at 2.76 Å) and 4 Fe at 2.90 Å", "Fe": "4 As at 2.56 Å, 4 Fe at 2.72 Å and 4 Mg at 2.90 Å [FeAs₄ tetrahedron, angles 97 to 116°]", "As": "4 Fe at 2.56 Å and 5 Mg (1 at 2.70 and 4 at 2.76 Å)"}, "shortest_distances_of_other_pairs_Å": {"Mg–Mg": 3.51}, "lowest_mixture_of_other_formulas": [{"formula": "Mg3As2", "space_group": "Ia-3", "share_of_atoms": 0.556, "formation_energy_eV_per_atom": -0.794, "structure_is_from": "the Materials Project"}, {"formula": "Fe14As", "space_group": "P-1", "share_of_atoms": 0.256, "formation_energy_eV_per_atom": -0.029, "structure_is_from": "our own calculations"}, {"formula": "FeAs", "space_group": "Pnma", "share_of_atoms": 0.188, "formation_energy_eV_per_atom": -0.105, "structure_is_from": "the Materials Project"}], "energy_above_that_mixture_meV_per_atom": 54}, "structure": {"origin_choice": 2, "cell": {"a": 3.847, "c": 6.565}, "sites": [["Mg", "2c", 0.25, 0.25, 0.331], ["Fe", "2a", 0.75, 0.25, 0], ["As", "2c", 0.25, 0.25, 0.7417]], "relaxed_in": "r²SCAN", "before_relaxation": {"source": "a calculated one from the Alexandria database", "space_group": "P4/nmm", "origin_choice": 2, "cell": {"a": 3.947, "c": 5.971}, "sites": [["Mg", "2c", 0.25, 0.25, 0.3178], ["Fe", "2a", 0.75, 0.25, 0], ["As", "2c", 0.25, 0.25, 0.775]]}}, "notes_on_the_results": {"notes": ["The states at the Fermi level are averaged over about 0.1 eV. Its bands overlap so little that this average may be what gives it most of them, so they and the Sommerfeld coefficient are only rough.", "Through its 5 As, Mg shares edges with 8 Mg and 4 Fe, and corners with 4 Mg (Mg–As–Mg 160°) and 12 Fe. Through its 4 As, Fe shares edges with 4 Mg and 4 Fe, and corners with 12 Mg and 4 Fe (Fe–As–Fe 97°).", "The formation energy is relative to hcp Mg, ferromagnetic bcc Fe and black As (not its usual form).", "Any gap is under 0.05 eV, as the valence and conduction bands touch or nearly do. They are at most 0.01 eV apart."]}, "run_times": {"relaxation_and_ground_state": ["The learned potential PET-OMat, first guess at the structure, which DFT may not use (6 atoms): 13 s on 4 vCPUs (AMD EPYC).", "r²SCAN single point, 14 runs: from 7 s (6 atoms, 96 k-points, spin-polarised) to 32 s (6 atoms, 968 k-points, spin-polarised) on 4 vCPUs (Intel Xeon), summing to 3.6 min.", "r²SCAN single point, 7 runs (spin-polarised): from 7 s (24 atoms, 128 k-points, light settings) to 27 s (12 atoms, 250 k-points, light settings) on 16 vCPUs, summing to 81 s.", "r²SCAN relaxation, 3 runs (spin-polarised): from 8 s (6 atoms, 384 k-points, 4 steps) to 38 s (12 atoms, 200 k-points, 6 steps) on 16 vCPUs (Intel Xeon), summing to 60 s.", "r²SCAN relaxation, 2 runs (6 atoms): 13 s (392 k-points, 4 steps) and 17 s (384 k-points, 8 steps) on 4 vCPUs (Intel Xeon).", "r²SCAN single point, 2 runs (spin-polarised, light settings): 48 s (6 atoms, 432 k-points) and 2.8 min (12 atoms, 256 k-points) on 4 vCPUs (Intel Xeon).", "r²SCAN single point (12 atoms, 243 k-points, spin-polarised, light settings): 23 s on 16 vCPUs (Intel Xeon).", "r²SCAN single point with band energies, 4 runs (12 atoms, 484 k-points, spin-polarised): from 11 s (bands at 11 k-points) to 25 s (bands at 24 k-points) on 16 vCPUs, summing to 74 s.", "Together these used 95 vCPU-minutes."]}}